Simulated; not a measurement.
{"formula": "Ba2Pd3PtSb4", "space_group": "P-4m2", "property": "electric field gradients and quadrupole couplings", "method": {"name": "r²SCAN", "program": "our DFT code", "known_error": "These runs use's own PAW data, which differ from the ground state's."}, "notes": ["The gradients are for atoms at rest. Vzz is the tensor's principal value of largest size. A coupling is the size of eQVzz/h, for the isotope's tabulated quadrupole moment Q (Stone, IAEA, INDC(NDS)-0833, 2021). A site's number counts its element's sites in the structure's order.", "Spin–orbit coupling is left out, which can move the gradients at and beside Pt and Sb. In our tests it moved some heavy elements' by next to nothing, and Bi's in Bi₂Se₃ by over half.", "We haven't compared a gradient at Pt with measurement, so the known error doesn't cover it."], "caution": "Some of these results are doubtful; see the notes after them.", "values": {"sites": {"Ba": {"Vzz_1e21_V_per_m2": -0.71, "asymmetry": 0.36, "isotope": "137Ba", "quadrupole_coupling_size_MHz": 4.05, "highest_NQR_line_MHz": 2.07}, "Pd1": {"Vzz_1e21_V_per_m2": 0.89, "asymmetry": 0.0, "isotope": "105Pd", "quadrupole_coupling_size_MHz": 14.1, "highest_NQR_line_MHz": 4.24}, "Pd2": {"Vzz_1e21_V_per_m2": -1.05, "asymmetry": 0.04, "isotope": "105Pd", "quadrupole_coupling_size_MHz": 16.7, "highest_NQR_line_MHz": 5.0}, "Pt": {"Vzz_1e21_V_per_m2": 1.84, "asymmetry": 0.0, "Vzz_axis": "along c"}, "Sb1": {"Vzz_1e21_V_per_m2": -24.8, "asymmetry": 0.0, "isotope": "121Sb", "quadrupole_coupling_size_MHz": 325, "highest_NQR_line_MHz": 97.6}, "Sb2": {"Vzz_1e21_V_per_m2": -24.2, "asymmetry": 0.0, "isotope": "121Sb", "quadrupole_coupling_size_MHz": 318, "highest_NQR_line_MHz": 95.5}, "Sb3": {"Vzz_1e21_V_per_m2": -4.58, "asymmetry": 0.09, "isotope": "121Sb", "quadrupole_coupling_size_MHz": 60.1, "highest_NQR_line_MHz": 18.0}}}, "structure": {"cell": {"a": 4.776, "c": 10.753}, "sites": [["Ba", "2g", 0, 0.5, 0.2446], ["Pd", "1a", 0, 0, 0], ["Pd", "2g", 0, 0.5, 0.6236], ["Pt", "1b", 0.5, 0.5, 0], ["Sb", "1c", 0.5, 0.5, 0.5], ["Sb", "1d", 0, 0, 0.5], ["Sb", "2g", 0, 0.5, 0.8787]], "relaxed_in": "r²SCAN", "starting_structure": "a calculated one from the Alexandria database"}, "ground_state": {"method": "r²SCAN", "program": "our DFT code", "energy_above_hull_meV_per_atom": 13, "magnetic_order": "none"}, "notes_on_the_results": {"notes": ["At Pt, a coarser mesh of k-points changes the gradient by 8%.", "By Löwdin's projections in our DFT code, Pt's d orbitals hold 9.12 electrons, and dxy + dx²−y² − (dxz + dyz)/2 − dz² is −0.03, with z along the axis of Vzz. These counts move charge from anions to cations, so they compare only between sites with like neighbours, and to about 0.03 electron. A positive imbalance makes Vzz more positive, but uneven p orbitals, which aren't counted, often outweigh it.", "The gradient at Pd1, Pd2 and Pt is what is left of large parts that cancel. In our repeats of gradients over 0.3 × 10²¹ V/m² that passed our other checks, our DFT code's and VASP's sizes differed by over a quarter at 3 of 36 sites of Pd.", "At Ba, Pd1, Pd2, Sb1, Sb2 and Sb3, a coarser mesh of k-points may change the gradient by up to a quarter, or by 0.04 × 10²¹ V/m² where it is small."]}, "run_times": {"this_property": ["Our DFT code, r²SCAN single point with electric field gradients (10 atoms, 1,620 k-points): 4.8 min on 4 vCPUs (Intel Xeon).", "Our DFT code, r²SCAN single point with electric field gradients on a coarser k-mesh as a check (10 atoms, 768 k-points): 3.2 min on 4 vCPUs (Intel Xeon).", "Our DFT code, r²SCAN single point (10 atoms, 384 k-points): 52 s on 4 vCPUs (AMD EPYC).", "Together these used 36 vCPU-minutes."]}}